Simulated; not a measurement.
{"step": "CH3C(CH)OH* → CH3C(C)OH* + H*", "face": "CsCl-type RuSi(110)", "about": "Part of a network of reactions for the thermal atomic layer deposition of RuSi on itself. The slab was cut from the crystal at rev-vdW-DF2's lattice (a = 2.931 Å), and is 6.3 Å thick, with its lowest 50% of atoms held and Ru and Si outermost. In rev-vdW-DF2 it had the lowest surface energy of 8 endings of 5 low-index faces that aren't polar, each in its smallest cell, at chemical potentials midway between those of the film's equilibria with its two neighbouring solids. In rev-vdW-DF2's tests of this slab with Cl, CO and an adatom, a finer k-mesh than the energies' moved an energy of adsorption by up to 0.03 eV (1.5%), a wider cell (where the site was the same) by 0.02 eV (1.1%), and more held layers by 0.04 eV (2.2%), where the percentages are of those energies' mean size. The film is taken to be this form of the crystal, though it may grow in another, or be amorphous.", "method": "Plane-wave PAW DFT in our DFT code. rev-vdW-DF2 made the structures and vibrations, from starts that learned potentials proposed, and r²SCAN+rVV10, optB88-vdW and RPBE are single points on those structures. optB88-vdW is close kin to rev-vdW-DF2, so their agreement shows little, and RPBE has no dispersion, so it binds large fragments too weakly. A star marks what is adsorbed. Each fragment is alone in its cell on a clean face, where a film that grows is crowded and rough. Energies are electronic, with no zero-point energy unless they say so. The slab is Ru32Si32, with its lowest 32 atoms held, in a cell of 0.97 nm² by 25 Å, with a dipole correction. Its k-mesh is 2×2 shifted for structures and 3×3 for energies, which are extrapolated from a Gaussian smearing of 0.2 eV. Each energy had a search for lower electronic states. rev-vdW-DF2's also tested for a magnet, and the other methods have spin only where it found one. Wavenumbers are with the slab held still, so by the reduced mass the stretch of a bond to one of its atoms is too low, by up to about half where that atom is much the lighter. Reactants and products are each at their lowest found, and apart, from runs that aren't among those timed here. Atoms count as bonded within 1.22 times the sum of their covalent radii plus 0.1 Å, and hollows of different stacking aren't told apart.", "search": "The learned potential PET-MAD began 18 scans and 40 guesses with the bonds half made, and refined the lowest, which it also tried at 24 other places. Another learned potential climbed from 32 copies of the lowest tops. DFT tried 3 of the lowest paths, and a lower one may exist. Moves between sites and conformers are taken to be faster than the step. One calculator jumped between all these structures, which is the likely cause of any warning on its trajectory's energy.", "known_errors": ["Against 15 barriers of small molecules on Ru, Rh, Ir and NiAl, derived from measurements (three are those of functionals that match molecular beams, one of them RPBE), the mean absolute error was 0.41 eV (46% of the mean size) in rev-vdW-DF2, 0.50 (55%) in r²SCAN+rVV10, 0.35 (39%) in optB88-vdW and 0.16 (18%) in RPBE. On average rev-vdW-DF2 put the 7 from the gas 0.56 eV (77%) too low, the 5 splittings on the surface 0.29 eV (31%) too low and the 3 recombinations 0.28 eV (22%) too high. In rev-vdW-DF2, 29 differences between them of over 0.2 eV (0.87 on average) were 58% off, and 86% had the right sign. So rev-vdW-DF2 missed our pass mark (0.2 eV and 25%, with differences under 50% off and 85% right in sign). RPBE met it. Trends between faces are barely tested. No measured case had a halogen, a precursor or a large ligand, or was on Mo or a silicide.", "A random 162 steps were searched again on PET-MAD alone, about three times as hard and from another seed. In rev-vdW-DF2 its top was over 0.1 eV lower (about 14% of a typical barrier) in 24, and that much higher in 11. Only 10 of the lower ones were converged saddles that lead to the products, and those were at most 0.5 eV lower.", "As a test of the program alone, VASP made r²SCAN+rVV10 single points on the same structures for 1099 steps of smaller fragments without spin. Its barriers differed from our DFT code's by a mean 0.004 eV (0.6% of their mean size), and by at most 0.03."], "outcome": "The top is a saddle that was converged on DFT's forces, with a negative curvature along its mode. DFT relaxations from its two sides gave the structures before and after it. Those could stop at 0.05 eV/Å, so either may be a shelf and no true minimum.", "top_above_the_reactants_eV": {"rev-vdW-DF2": 0.2, "r²SCAN+rVV10": 0.24, "optB88-vdW": 0.23, "RPBE": 0.24, "range": "0.04 eV, 18% of their mean size (0.04 eV without RPBE)"}, "reaction_energy_eV": {"rev-vdW-DF2": -0.13, "r²SCAN+rVV10": -0.07, "optB88-vdW": -0.15, "RPBE": -0.12, "range": "0.08 eV, 68% of their mean size (0.08 eV without RPBE)", "signs": "agree"}, "rates": {"about": "By transition-state theory, at kT/h over the highest in free energy of the top and the two sides, with no tunnelling, diffusion or count of equivalent paths. Where two fragments meet, a constant is per site, and is to be multiplied by both coverages. The adsorbate's atoms vibrate harmonically on a rigid slab, with imaginary modes and those under 50 cm⁻¹ raised to that, which understates the entropy of what is loosely bound.", "°C": [200, 300, 400], "forward": {"rev-vdW-DF2_zero_point_change_to_the_top_eV": -0.09, "rev-vdW-DF2_prefactor_over_the_top_at_300_°C_per_s": "6.2e+12", "log10_rate_constant_per_s": {"rev-vdW-DF2": [11.6, 11.8, 12.0], "r²SCAN+rVV10": [11.1, 11.5, 11.7], "optB88-vdW": [11.3, 11.6, 11.8], "RPBE": [11.1, 11.5, 11.7], "range": [0.5, 0.3, 0.3], "range_without_RPBE": [0.5, 0.3, 0.3]}}, "backward": {"rev-vdW-DF2_zero_point_change_to_the_top_eV": 0.0, "rev-vdW-DF2_prefactor_over_the_top_at_300_°C_per_s": "2.5e+12", "log10_rate_constant_per_s": {"rev-vdW-DF2": [8.8, 9.5, 9.9], "r²SCAN+rVV10": [9.0, 9.6, 10.1], "optB88-vdW": [8.3, 9.1, 9.6], "RPBE": [8.5, 9.2, 9.7], "range": [0.7, 0.5, 0.5], "range_without_RPBE": [0.7, 0.5, 0.5]}}}, "in_rev-vdW-DF2": {"apart": {"CH3C(CH)OH*": "C to 2 Ru and 1 Si; H to 1 Ru", "CH3C(C)OH*": "C to 2 Ru and 1 Si", "H*": "H to 1 Ru"}, "along_the_path": {"before": {"eV_against_the_top_on_the_structures_mesh": -0.18, "parting_C1–H2_Å": 1.18, "bonded": "C to 2 Ru and 1 Si; H to 1 Ru; C to 1 Ru"}, "top": {"eV_against_the_top_on_the_structures_mesh": 0.0, "parting_C1–H2_Å": 1.55, "bonded": "C to 2 Ru and 1 Si; H to 1 Ru"}, "after": {"eV_against_the_top_on_the_structures_mesh": -0.32, "parting_C1–H2_Å": 2.46, "bonded": "C to 2 Ru and 1 Si; H to 1 Ru"}}, "at_the_top": {"bonds_to_the_slab_Å": {"C1–Si(s)": [1.85], "C1–Ru(s)": [2.12, 2.2], "H2–Ru(s)": [1.67]}, "own_bonds_Å": {"C1–C3": 1.41, "C3–C4": 1.5, "C4–H5": 1.1, "C4–H6": 1.1, "C4–H7": 1.1, "C3–O8": 1.36, "O8–H9": 0.99}, "bader_charge_e": -0.87, "bader_charges_e": {"C1": -0.96, "H2": -0.04, "C3": 0.53, "C4": 0.04, "H5": 0.03, "H6": 0.02, "H7": 0.04, "O8": -1.07, "H9": 0.55}, "work_function_eV": {"clean": 5.14, "with_it": 4.71}, "d_band_centre_of_the_bonded_atoms_when_clean_eV": -1.33, "largest_move_of_a_slab_atom_Å": 0.29, "wavenumbers_cm-1": "739i 78 87 143 218 238 318 378 461 529 562 605 700 908 989 1009 1170 1291 1358 1402 1413 1472 1830 2936 3003 3039 3436", "structure_Å": "C1 0.00 0.00 1.18; H2 -0.39 -1.46 1.55; C3 0.76 0.35 2.31; C4 0.62 1.62 3.10; H5 0.10 1.37 4.04; H6 0.03 2.37 2.56; H7 1.60 2.04 3.35; O8 1.46 -0.58 3.00; H9 1.44 -1.42 2.50; Si(s) -1.15 0.91 0.06; Ru(s) 1.68 0.63 -0.09; Ru(s) 0.05 -1.74 -0.04"}}, "run_times": ["a search for a fragment's poses with the learned potential PET-MAD (73 atoms): 429 s on 16 vCPUs (Intel Xeon).", "a search for a step's saddles with the learned potential PET-MAD (73 atoms): 661 s on 16 vCPUs (AMD EPYC).", "rev-vdW-DF2 search for a saddle and its ends in our DFT code, with the learned potential PET-MAD choosing the steps (73 atoms): 464 s on 16 vCPUs (AMD EPYC).", "rev-vdW-DF2 relaxation of a slab in our DFT code (64 atoms): 22 s on 16 vCPUs (AMD EPYC).", "rev-vdW-DF2 single point on a slab in our DFT code, with a search for lower electronic states, 3 runs (64 to 73 atoms): 13 to 188 s each on 16 vCPUs (AMD EPYC).", "r²SCAN+rVV10 single point on a slab in our DFT code, with a search for lower electronic states, 2 runs (64 to 73 atoms): 79 to 332 s each on 16 vCPUs (AMD EPYC, Intel Xeon).", "optB88-vdW single point on a slab in our DFT code, with a search for lower electronic states, 2 runs (64 to 73 atoms): 22 to 47 s each on 16 vCPUs (AMD EPYC).", "RPBE single point on a slab in our DFT code, with a search for lower electronic states, 2 runs (64 to 73 atoms): 19 to 46 s each on 16 vCPUs (AMD EPYC).", "searches for saddles and their ends with a learned potential, and not DFT (73 atoms): 6 s on one shared H100.", "rev-vdW-DF2 force constants of an adsorbate by finite differences in our DFT code, 2 runs (73 atoms): 277 to 525 s each on 16 vCPUs (AMD EPYC, Intel Xeon)."]}